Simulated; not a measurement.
{"formula": "Li2Ag3OsO6", "space_group": "C2/m", "property": "effective masses", "method": {"name": "r²SCAN without spin–orbit coupling or phonons, as the bare bands' conductivity masses, averaged over each edge's carriers at 300 K", "program": "The DFT code and BoltzTraP2 26.3.1", "known_error": "We have no test on magnets, whose masses depend strongly on the functional."}, "notes": ["A carrier's mass is the harmonic mean over directions.", "The distance to the next band is the least at one k-point, among the states within 0.1 eV of the edge.", "Spin–orbit coupling on its heavy atoms can change the masses markedly.", "The moments are held in their order, which a real crystal may have lost at 300 K. Another order, even of nearly the same energy, can halve or double a heavy mass.", "The remaining notes are on the crystal's structure and ground state.", "The ground state's two gaps alone don't show whether spin–orbit coupling has inverted the bands.", "The magnetic orders were compared without spin–orbit coupling, which is strong on Os, and can change which is lowest.", "r²SCAN can choose the wrong magnetic order, or give one to a crystal that really has none."], "caution": "Some of these results are doubtful; see the notes after them.", "values": {"electron_mass_mₑ": 0.92, "electron_masses_by_direction_mₑ": {"at 2° from the normal to the ab plane": 0.5, "at 2° from a": 1.4, "along b": 2.0}, "electron_density_of_states_mass_mₑ": 3.6, "effective_density_of_conduction_states_at_300_K_per_cm3": 1.7e+20, "distance_to_the_next_conduction_band_of_its_spin_eV": 0.05, "hole_mass_mₑ": 1.4, "hole_masses_by_direction_mₑ": {"at 8° from c": 0.53, "at 8° from the normal to the bc plane": 7.3, "along b": 13}, "hole_density_of_states_mass_mₑ": 8.2, "effective_density_of_valence_states_at_300_K_per_cm3": 5.9e+20, "distance_to_the_next_valence_band_of_its_spin_eV": 0.41}, "structure": {"cell": {"a": 5.18, "b": 8.905, "c": 6.464, "beta": 105.74}, "sites": [["Li", "4g", 0, 0.1666, 0], ["Ag", "2c", 0, 0, 0.5], ["Ag", "4h", 0, 0.3351, 0.5], ["Os", "2b", 0, 0.5, 0], ["O", "4i", 0.1417, 0, 0.832], ["O", "8j", 0.0937, 0.3478, 0.8322]], "relaxed_in": "r²SCAN", "starting_structure": "a calculated one from the Alexandria database"}, "ground_state": {"method": "r²SCAN", "program": "dft", "energy_above_hull_meV_per_atom": 0, "magnetic_order": "antiferromagnetic"}, "notes_on_the_results": {"notes": ["The gap of these bands, 0.22 eV, is well under HSE06's, 1.05, but HSE06 can overstate the gaps of such compounds, so either may be the nearer.", "The real crystal may be a metal, without these band edges.", "The magnetic cell is twice as large as the crystal's primitive cell. That folds the bands, so the next band can be the same one, brought from another wavevector.", "The remaining notes are on the crystal's structure and ground state.", "Without a U, the gap in r²SCAN of a compound with moments on an open d shell can be several times too narrow."]}, "run_times": {"this_property": ["r²SCAN single point with band energies, 7 runs (24 atoms, 400 k-points, spin-polarised): from 53 s (bands at 1 k-point) to 2.1 min (bands at 320 k-points) on 16 vCPUs (Intel Xeon), summing to 9.3 min.", "BoltzTraP2, band interpolation and Boltzmann transport (24 atoms, 10 bands, 638 irreducible k-points): 30 s on 4 vCPUs (Intel Xeon).", "Together these used 2.5 vCPU-hours."]}}